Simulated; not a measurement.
{"formula": "Y2MgPd3Al4", "space_group": "P-4m2", "property": "orbital make-up of the electronic states", "method": {"name": "r²SCAN, with Löwdin's projections of the states", "program": "our DFT code", "known_error": "In our tests on 61 crystals, our DFT code and VASP agreed within 0.05 eV on a centre and 1 point on a share nine times in ten, but another choice of orbitals often changes a share by 10 to 60% of itself, and typically moves a centre by 0.1 eV, or by 0.3 for an early metal's d and 0.7 for a metal's p."}, "notes": ["Our DFT code projects the states on free atoms' orbitals, made orthogonal by Löwdin's method, and our own script averages over energy, so counts and shares are approximate.", "A shell's centre is the mean energy of the middle 80% of its filled states, over all its element's atoms, and its marks are the means around their 10% and 90% points. Its count includes its share of the bonds, so a formally empty shell has one too.", "Energies are from the Fermi level, and states are counted down to −12 eV, or −17 for Y 4d and Al 3p. A shell may have gaps between its marks, so its centre is a mean and needn't be a level. Weight in a distant band can pull a mark far out, and the centre too.", "Densities of states are of both spins, and are converged to about 5%, except beside narrow peaks and in dips. Those at the Fermi level are averaged over about 0.1 eV, so beside a steep edge they take in its tail.", "The rest of the states lies in shells that aren't named, such as most elements' outer s, or in no orbital, as between the atoms. Most metals' empty p shells aren't projected on, so their neighbours' counts and shares take in part of that weight.", "The d shell of Y is wide enough to take in part of the neighbours' states, so its weight in the filled states and at the Fermi level can be too high."], "values": {"filled_shells": {"Y 4d": {"electrons_per_atom": 2.0, "centre_eV": -2.09, "lower_mark_eV": -5.6, "upper_mark_eV": -0.2}, "Pd 4d": {"electrons_per_atom": 9.3, "centre_eV": -3.71, "lower_mark_eV": -4.9, "upper_mark_eV": -2.4}, "Al 3p": {"electrons_per_atom": 2.4, "centre_eV": -2.64, "lower_mark_eV": -5.9, "upper_mark_eV": -0.4}}, "states_at_the_fermi_level_per_eV_per_atom": 0.63, "mean_states_per_eV_per_atom_in_ranges_from_the_fermi_level": {"−1.5 to 0 eV": 0.53, "−0.3 to 0 eV": 0.59, "0 to 0.3 eV": 0.57, "0 to 1.5 eV": 0.41}, "shares_at_the_fermi_level_percent": {"Al 3p": 45, "Y 4d": 33, "Pd 4d": 11, "the rest": 11}, "states_at_the_fermi_level_per_eV_per_atom_of_its_element": {"Y 4d": 1.05, "Pd 4d": 0.24, "Al 3p": 0.7}}, "structure": {"cell": {"a": 4.132, "c": 11.175}, "sites": [["Y", "2g", 0, 0.5, 0.264], ["Mg", "1a", 0, 0, 0], ["Pd", "1b", 0.5, 0.5, 0], ["Pd", "2g", 0, 0.5, 0.6296], ["Al", "1c", 0.5, 0.5, 0.5], ["Al", "1d", 0, 0, 0.5], ["Al", "2g", 0, 0.5, 0.8493]], "relaxed_in": "r²SCAN", "starting_structure": "a calculated one from the Alexandria database"}, "ground_state": {"method": "r²SCAN", "program": "our DFT code", "energy_above_hull_meV_per_atom": 92, "magnetic_order": "none"}, "notes_on_the_results": {"notes": ["Within 1.5 eV of the Fermi level the density of states, per eV and atom and averaged over about 0.1 eV, is highest (0.63) at the Fermi level. Within 1.5 eV of the Fermi level it is lowest (0.23) at +1.45 eV."]}, "run_times": {"this_property": ["Our DFT code, r²SCAN single point with density of states (10 atoms, 324 k-points, 1,536-point k-mesh for the density of states): 29 s on 16 vCPUs (AMD EPYC)."]}}